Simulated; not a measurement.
{"formula": "CrHfN", "space_group": "P4/nmm", "property": "magnetic ordering temperature, exchange couplings and magnons", "method": {"name": "r²SCAN linear response, with a classical Monte Carlo", "program": "The DFT code and UppASD 6.0.2"}, "notes": ["The spins are turned slightly, with all the electrons free to relax, and the energy is mapped on E = −Σ J e·e over pairs of unit vectors, so a positive J favours parallel spins.", "The Curie–Weiss temperature is much rougher than an ordering temperature, and can have the wrong sign where couplings compete.", "A coupling's neighbours are the number of such pairs that an atom of its first site has, on average.", "The values leave out spin–orbit coupling.", "The remaining notes are on the crystal's structure and ground state.", "r²SCAN can give a metal moments that are too large, or that the real one lacks, and can choose the wrong order.", "r²SCAN puts the magnetic metals Cr, Fe and Co too low in energy beside many of their compounds, so this crystal's energy above the hull may be too high."], "caution": "Some of these results are doubtful; see the notes after them.", "structure": {"origin_choice": 2, "cell": {"a": 3.132, "c": 7.457}, "sites": [["Cr", "2c", 0.25, 0.25, 0.0814], ["Hf", "2c", 0.25, 0.25, 0.6646], ["N", "2c", 0.25, 0.25, 0.3613]], "relaxed_in": "r²SCAN", "starting_structure": "a calculated one from the Alexandria database"}, "values": {"neel_temperature_K": 814, "mean_field_temperature_K": 1550, "curie_weiss_temperature_K": -1970, "model_keeps_the_order": true, "magnon_bandwidth_meV": 440, "fastest_magnon_speed_km_per_s": 100, "slowest_magnon_speed_km_per_s": 63, "mean_spins_with_what_they_induce_μB": {"Cr": 1.91}, "chief_couplings": [{"pair": "Cr–Cr", "distance_Å": 2.53, "neighbours": 4, "spins": "opposed", "J_meV": -107.3}, {"pair": "Cr–Cr", "distance_Å": 3.13, "neighbours": 4, "spins": "parallel", "J_meV": -4.9}, {"pair": "Cr–Cr", "distance_Å": 4.43, "neighbours": 4, "spins": "parallel", "J_meV": -8.9}, {"pair": "Cr–Cr", "distance_Å": 5.1, "neighbours": 8, "spins": "opposed", "J_meV": -3.3}, {"pair": "Cr–Cr", "distance_Å": 6.62, "neighbours": 4, "spins": "parallel", "J_meV": 5.8}]}, "ground_state": {"method": "r²SCAN", "program": "dft", "energy_above_hull_meV_per_atom": 68, "magnetic_order": "antiferromagnetic"}, "notes_on_the_results": {"notes": ["The state that began with all its spins parallel has moments of quite other sizes, and lies 208 meV per spin above this order in r²SCAN, which is far less than in the model. So its spins don't follow the model, and none of these values can be relied on.", "In this calculation it is a metal.", "All of one atom's couplings add up to: Cr +402 meV. In such a sum each counts as positive where it favours this order. The model fades them out between 12 and 24 Å, and each sum is of the faded ones, though the chief couplings are given whole. In the model, parallel spins lie 455 meV per spin above this order, with the structure held.", "In the model this order is stable against every small turn, so no spiral, canting or other order lies lower.", "The magnons are from linear spin-wave theory without anisotropy. The higher magnons would be broadened by the electrons' spin flips.", "The response is on a k-mesh of 648 points, with a smearing of 0.1 eV.", "A metal's distant couplings converge slowly. In our test on 142 metals of up to 16 atoms, by the force theorem, a k-mesh 1.5 times as fine, with the couplings faded out by 36 Å, changed the mean-field temperature by a median 1%. It changed those stiffnesses and magnon speeds that we would give as values by a median 3%, and one in ten by over 14%, and it reversed the order's stability against small turns in 9 of the metals."]}, "run_times": {"this_property": ["r²SCAN single point (12 atoms, 98 k-points, spin-polarised, light settings): 11 s on 4 vCPUs (AMD EPYC).", "r²SCAN single point with exchange couplings (12 atoms, 648 k-points, spin-polarised): 13 min on 8 vCPUs (Intel Xeon).", "UppASD, classical Heisenberg Monte Carlo temperature scan with the model's ground state and spin waves (4 spins and 3,188 couplings per cell, supercells of some thousands of spins): 12 min on 4 vCPUs (AMD EPYC).", "Together these used 2.6 vCPU-hours."]}}